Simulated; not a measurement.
{"formula": "Sc4Pt3Cu", "space_group": "Pm", "property": "orbital make-up of the electronic states", "method": {"name": "r²SCAN, with Löwdin's projections of the states", "program": "our DFT code", "known_error": "In our tests on 61 crystals, our DFT code and VASP agreed within 0.05 eV on a centre and 1 point on a share nine times in ten, but another choice of orbitals often changes a share by 10 to 60% of itself, and typically moves a centre by 0.1 eV, or by 0.3 for an early metal's d and 0.7 for a metal's p."}, "notes": ["Our DFT code projects the states on free atoms' orbitals, made orthogonal by Löwdin's method, and our own script averages over energy, so counts and shares are approximate.", "A shell's centre is the mean energy of the middle 80% of its filled states, over all its element's atoms, and its marks are the means around their 10% and 90% points. Its count includes its share of the bonds, so a formally empty shell has one too.", "Energies are from the Fermi level, and states are counted down to −12 eV, or −17 for Sc 3d. A shell may have gaps between its marks, so its centre is a mean and needn't be a level. Weight in a distant band can pull a mark far out, and the centre too.", "Densities of states are of both spins, and are converged to about 5%, except beside narrow peaks and in dips. Those at the Fermi level are averaged over about 0.1 eV, so beside a steep edge they take in its tail.", "The rest of the states lies in shells that aren't named, such as most elements' outer s, or in no orbital, as between the atoms. Most metals' empty p shells aren't projected on, so their neighbours' counts and shares take in part of that weight.", "The d shell of Sc is wide enough to take in part of the neighbours' states, so its weight in the filled states and at the Fermi level can be too high.", "These states are calculated without spin–orbit coupling, which would split Pt 5d."], "caution": "The crystal's structure or ground state is in some doubt; see the notes after the results.", "values": {"filled_shells": {"Sc 3d": {"electrons_per_atom": 1.8, "centre_eV": -2.42, "lower_mark_eV": -5.0, "upper_mark_eV": -0.2}, "Pt 5d": {"electrons_per_atom": 9.0, "centre_eV": -3.76, "lower_mark_eV": -5.0, "upper_mark_eV": -2.4}, "Cu 3d": {"electrons_per_atom": 9.7, "centre_eV": -3.26, "lower_mark_eV": -4.3, "upper_mark_eV": -2.6}}, "states_at_the_fermi_level_per_eV_per_atom": 0.59, "mean_states_per_eV_per_atom_in_ranges_from_the_fermi_level": {"−1.5 to 0 eV": 0.42, "−0.3 to 0 eV": 0.61, "0 to 0.3 eV": 0.64, "0 to 1.5 eV": 0.71}, "shares_at_the_fermi_level_percent": {"Sc 3d": 61, "Pt 5d": 7, "Cu 3d": 1, "the rest": 31}, "states_at_the_fermi_level_per_eV_per_atom_of_its_element": {"Sc 3d": 0.72, "Pt 5d": 0.11, "Cu 3d": 0.064}}, "structure": {"cell": {"a": 5.231, "b": 4.376, "c": 6.423, "beta": 90.33}, "sites": [["Sc", "1a", 0, 0, 0], ["Sc", "1a", 0.2169, 0, 0.4894], ["Sc", "1b", 0.5022, 0.5, 0.8575], ["Sc", "1b", 0.7065, 0.5, 0.3589], ["Pt", "1a", 0.5165, 0, 0.1276], ["Pt", "1a", 0.7183, 0, 0.6446], ["Pt", "1b", 0.1891, 0.5, 0.2196], ["Cu", "1b", 0.0037, 0.5, 0.7099]], "relaxed_in": "r²SCAN", "starting_structure": "a calculated one, made by putting other elements into a structure from the Materials Project or the Crystallography Open Database and relaxing it with the learned potential PET-OMat"}, "ground_state": {"method": "r²SCAN", "program": "our DFT code", "energy_above_hull_meV_per_atom": 19, "magnetic_order": "none"}, "notes_on_the_results": {"notes": ["Within 1.5 eV of the Fermi level the density of states, per eV and atom and averaged over about 0.1 eV, is highest (1.25) at the upper end of that range. Within 1.5 eV of the Fermi level it is lowest (0.18) at −1.35 eV.", "The remaining notes are on the crystal's structure and ground state.", "Another structure of this formula, one from Alexandria in space group R-3m, lies 12 meV per atom below the crystal."]}, "run_times": {"this_property": ["Our DFT code, r²SCAN single point with density of states (8 atoms, 336 k-points, 1,950-point k-mesh for the density of states): 53 s on 16 vCPUs (AMD EPYC)."]}}